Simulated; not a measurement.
{"formula": "ZrPd3", "space_group": "P6_3/mmc", "property": "dilute substitutional solute", "of": {"solute": "Mo"}, "method": {"name": "r²SCAN supercell, relaxed in a fixed cell and corrected for its strain", "program": "dft", "known_error": "In pure non-magnetic metals, plain r²SCAN missed 22 measured heats of solution by 0.13 eV on average and up to 0.5, 32 changes of volume by 0.6 Å³ and up to 3.8, with transition metals' the worst, and 18 bindings with a vacancy by 0.07 eV and up to 0.2, and all three heats at saturation were 0.3 to 0.7 eV too high; no compound was checked."}, "notes": ["One atom of Mo took the place of one of Zr or Pd in a supercell of 48 atoms that repeats every 9.3 Å, and the atoms were relaxed in the fixed cell. Each of four unlike sites was calculated.", "An element's sites are numbered in the order in which the structure lists them."], "structure": {"cell": {"a": 5.643, "c": 9.282}, "sites": [["Zr", "2a", 0, 0, 0], ["Zr", "2c", "1/3", "2/3", 0.25], ["Pd", "6g", 0.5, 0, 0], ["Pd", "6h", 0.8304, 0.6608, 0.25]], "relaxed_in": "r²SCAN", "starting_structure": "a measured one from the Crystallography Open Database"}, "values": {"replaces": "Zr", "site": ["Zr", "2a", 0, 0, 0], "heat_of_solution_from_its_element_eV": 0.84, "chemical_potential_of_the_replaced_atom_for_that_heat_from_its_element_eV": -2.91, "heat_of_solution_at_saturation_eV": 0.84, "change_of_volume_Å3_per_solute_atom": -3.1, "solute_moment_μB": 1.7}, "ground_state": {"method": "r²SCAN", "program": "dft", "energy_above_hull_meV_per_atom": 0, "magnetic_order": "none"}, "notes_on_the_results": {"notes": ["Its heat of solution on Zr1 is 0.84 eV, counted from bcc Mo (space group Im-3m). That is for the growth of the host that favours the solute most, with a chemical potential, counted from the element at 0 K, of −2.91 eV for Zr, in equilibrium with solid ZrPd₅ (structure by analogy). The heat would be 1.02 eV on Zr2, 1.58 eV on Pd2 and 1.59 eV on Pd1, in the growth that favours each. So those differences needn't be site preferences. The Mo prefers the site of Zr1 to that of Pd2 by 1.58 eV where the host is grown poorest in Zr, and the site of Pd2 to that of Zr1 by 1.76 eV where it is poorest in Pd. None of the compounds of Mo that were calculated would form first in that growth, so the heat at saturation is the same. The higher the heat at saturation, the less dissolves.", "With the Mo on Zr1, relaxing moves the nearest atoms: 12 Pd by 0.02 Å inwards on average. The Mo stays on the site, and as nearest neighbours has 12 Pd at 2.82 Å. By the cell's stress and the host's bulk modulus, each atom of Mo would shrink the crystal by 3.1 Å³, or 20% of a mean atom's volume. The Mo has a moment of 1.74 μB. A real solute's may fluctuate or be screened, which this calculation can't show, and its size and heat depend on it. The cell has a net moment of 2.55 μB, along the solute's.", "On Zr2 the Mo would change the volume by −2.5 Å³, has a moment of 2.05 μB, and has 12 Pd at 2.82 Å. On Pd2 it would change the volume by +2.6 Å³, has a moment of 0.86 μB, and has 4 Zr at 2.76 to 2.90 Å and 8 Pd at 2.76 to 2.92 Å. On Pd1 it would change the volume by +2.4 Å³, has a moment of 0.76 μB, and has 4 Zr at 2.80 Å and 8 Pd at 2.84 Å.", "No site between the atoms was calculated. Each cell was relaxed again after the Mo had been pushed 0.3 Å off its place, so that no symmetry could hold it. That gained no more than 0.02 eV. A lower form may still have been missed. Zero-point motion and the entropy of vibrations are left out."]}, "run_times": {"this_property": ["Choice of a supercell: 3 s on 16 vCPUs (AMD EPYC).", "r²SCAN single point, 11 runs: from 13 s (16 atoms, 756 k-points) to 4.6 min (48 atoms, 252 k-points, spin-polarised) on 16 vCPUs (AMD EPYC), summing to 18 min.", "r²SCAN relaxation in a fixed cell, 16 runs (48 atoms, 3×3×3 k-mesh): from 17 s (3 steps) to 4.0 min (spin-polarised, 6 steps) on 16 vCPUs, summing to 22 min.", "Together these used 10 vCPU-hours.", "Its runs, timed or not, include those on the perfect crystal, but not any shared ones behind its elements' energies and its competing phases."]}}